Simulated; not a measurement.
{"formula": "Bi2ScInO6", "space_group": "R3", "property": "Raman spectrum", "method": {"name": "harmonic modes at Γ, from force constants, Born charges and Raman tensors by perturbation theory in r²SCAN, with Placzek's formula for a powder's areas at 532 nm and 300 K, off resonance", "program": "The DFT code, with our own scripts for the modes, their symmetries and their areas", "known_error": "In our tests on 40 insulators, half of 110 measured Raman lines were met within 1.4%, and nine in ten within 7%; the line of largest area was the one that is measured strongest in 8 of 10 crystals (whose spectra we took from memory), and no efficiency was set against a measured one."}, "notes": ["Strongest means of largest area. Widths aren't calculated, and a narrow line may stand taller.", "Only a few kinds of bond are examined in naming a mode's motion, so it may also stretch others.", "Polar modes are given at their transverse frequencies, with only the Raman area that is scattered within about 15 cm⁻¹ of those. Their longitudinal and oblique waves scatter at other frequencies, and are left out of the lines, the total and the shares.", "The vibrations are calculated without spin–orbit coupling, which can shift them with such heavy atoms.", "Stability away from Γ wasn't calculated.", "The remaining notes are on the crystal's structure and ground state.", "With spin–orbit coupling a gap in r²SCAN is usually too narrow, so it needn't be nearer the real one than the gap without."], "caution": "Some of these results are doubtful; see the notes after them.", "structure": {"cell": {"a": 5.806, "c": 14.532}, "sites": [["Bi", "3a", 0, 0, 0], ["Bi", "3a", 0, 0, 0.4999], ["Sc", "3a", 0, 0, 0.2148], ["In", "3a", 0, 0, 0.7156], ["O", "9b", 0.0962, 0.3575, 0.2755], ["O", "9b", 0.0968, 0.7286, 0.777]], "relaxed_in": "r²SCAN", "starting_structure": "a calculated one from the Alexandria database"}, "values": {"lines_allowed_by_symmetry": 18, "strongest_line_cm-1": 76, "strongest_line_percent_of_area": 24, "strongest_line_efficiency_1e-9_per_cm_per_sr": 720, "total_efficiency_1e-9_per_cm_per_sr": 3000, "lines": [{"frequency_cm-1": 76, "symmetry": "E", "area_percent_of_strongest": 100, "kinetic_energy_and_motion": "Bi 86%"}, {"frequency_cm-1": 109, "symmetry": "A", "area_percent_of_strongest": 6, "kinetic_energy_and_motion": "Bi 82%"}, {"frequency_cm-1": 136, "symmetry": "E", "area_percent_of_strongest": 86, "kinetic_energy_and_motion": "Bi 43%, In 29%, O 22%"}, {"frequency_cm-1": 150, "symmetry": "A", "area_percent_of_strongest": 95, "kinetic_energy_and_motion": "Bi 35%, O 30%, In 26%"}, {"frequency_cm-1": 215, "symmetry": "A", "area_percent_of_strongest": 20, "kinetic_energy_and_motion": "O 66%, In 28%"}, {"frequency_cm-1": 222, "symmetry": "E", "area_percent_of_strongest": 12, "kinetic_energy_and_motion": "O 51%, In 39%"}, {"frequency_cm-1": 260, "symmetry": "E", "area_percent_of_strongest": 9, "kinetic_energy_and_motion": "O 91%"}, {"frequency_cm-1": 265, "symmetry": "A", "area_percent_of_strongest": 6, "kinetic_energy_and_motion": "O 84%"}, {"frequency_cm-1": 280, "symmetry": "A", "area_percent_of_strongest": 18, "kinetic_energy_and_motion": "O 60%, Sc 21%"}, {"frequency_cm-1": 292, "symmetry": "E", "area_percent_of_strongest": 13, "kinetic_energy_and_motion": "Sc 48%, O 48%"}, {"frequency_cm-1": 328, "symmetry": "E", "area_percent_of_strongest": 19, "kinetic_energy_and_motion": "O 85%"}, {"frequency_cm-1": 329, "symmetry": "A", "area_percent_of_strongest": 10, "kinetic_energy_and_motion": "O 51%, Sc 47%"}, {"frequency_cm-1": 367, "symmetry": "E", "area_percent_of_strongest": 6, "kinetic_energy_and_motion": "O 99%"}, {"frequency_cm-1": 442, "symmetry": "E", "area_percent_of_strongest": 11, "kinetic_energy_and_motion": "O 89%; stretches Sc–O and In–O"}, {"frequency_cm-1": 473, "symmetry": "A", "area_percent_of_strongest": 2, "kinetic_energy_and_motion": "O 98%"}, {"frequency_cm-1": 512, "symmetry": "E", "area_percent_of_strongest": 5, "kinetic_energy_and_motion": "O 95%; stretches In–O and Sc–O"}, {"frequency_cm-1": 531, "symmetry": "A", "area_percent_of_strongest": 4, "kinetic_energy_and_motion": "O 96%; stretches In–O and Sc–O"}, {"frequency_cm-1": 645, "symmetry": "A", "area_percent_of_strongest": 1, "kinetic_energy_and_motion": "O 100%; stretches In–O and Sc–O"}], "optical_modes_by_where_symmetry_allows_them": {"Raman and infrared": "9A + 9E"}, "mean_electronic_permittivity": 5.36}, "ground_state": {"method": "r²SCAN", "program": "dft", "energy_above_hull_meV_per_atom": 31, "magnetic_order": "none"}, "notes_on_the_results": {"notes": ["The line at 150 cm⁻¹ is 95% as strong as the strongest, so a small error could make them change places.", "For the three strongest lines, the sites with at least 15% of the kinetic energy are: Bi2 (47%) and Bi1 (39%) in the E line at 76 cm⁻¹; Bi2 (31%), In (26%) and O2 (15%) in the A line at 150 cm⁻¹; In (29%), Bi1 (26%) and Bi2 (17%) in the E line at 136 cm⁻¹. An element's sites are numbered in the structure's order.", "The remaining notes are on the crystal's structure and ground state.", "Without spin–orbit coupling, a wide gap in r²SCAN of an oxide of Bi is typically within about 10% of the measured edge of absorption."]}, "run_times": {"this_property": ["r²SCAN DFPT Γ-point phonons, permittivity and Born charges with their ground state (10 atoms, 4×4×4 k-mesh, further k-points of its own for the field's response): 53 s on 16 vCPUs (Intel Xeon).", "r²SCAN DFPT Raman tensors and χ⁽²⁾ with their ground state (10 atoms, 3×3×3 k-mesh, 4×4×4 k-mesh for the density and further k-points of its own for the field's response): 61 s on 16 vCPUs (Intel Xeon).", "Together these used 30 vCPU-minutes."]}}